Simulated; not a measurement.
{"formula": "Zr2MnIr", "space_group": "P4/mmm", "property": "electric field gradients and quadrupole couplings", "method": {"name": "r²SCAN", "program": "dft", "known_error": "These runs use the DFT code's usual PAW data, as the ground state did."}, "notes": ["The gradients are for atoms at rest. Vzz is the tensor's principal value of largest size. A coupling is the size of eQVzz/h, for the isotope's tabulated quadrupole moment Q (Stone, IAEA, INDC(NDS)-0833, 2021).", "Spin–orbit coupling is left out, which can move the gradients at and beside Ir. In our tests it moved some heavy elements' by next to nothing, and Bi's in Bi₂Se₃ by over half.", "The gradients are those of the magnetic state, whose order, uneven filling of the orbitals or slight distortion can give a site a gradient or an asymmetry that the structure's symmetry forbids. Where it makes a site's atoms differ, the largest is given. An NQR line leaves out the hyperfine field of that order, which would split it.", "The remaining notes are on the crystal's structure and ground state.", "r²SCAN can give a metal moments that are too large, or that the real one lacks, and can choose the wrong order."], "caution": "Some of these results are doubtful; see the notes after them.", "structure": {"cell": {"a": 4.706, "c": 3.227}, "sites": [["Zr", "2e", 0, 0.5, 0.5], ["Mn", "1a", 0, 0, 0], ["Ir", "1c", 0.5, 0.5, 0]], "relaxed_in": "r²SCAN", "starting_structure": "a calculated one from the Alexandria database"}, "values": {"sites": {"Zr": {"Vzz_1e21_V_per_m2": -4.05, "asymmetry": 0.89, "isotope": "91Zr", "quadrupole_coupling_size_MHz": 17.2, "highest_NQR_line_MHz": 4.64}, "Mn": {"Vzz_1e21_V_per_m2": 0.19, "asymmetry": 0.0, "isotope": "55Mn", "quadrupole_coupling_size_MHz": 1.52, "highest_NQR_line_MHz": 0.455}, "Ir": {"Vzz_1e21_V_per_m2": 11.9, "asymmetry": 0.0, "Vzz_axis": "along c", "isotope": "191Ir", "quadrupole_coupling_size_MHz": 234, "highest_NQR_line_MHz": 117}}}, "ground_state": {"method": "r²SCAN", "program": "dft", "energy_above_hull_meV_per_atom": 134, "magnetic_order": "ferromagnetic"}, "notes_on_the_results": {"notes": ["By Löwdin's projections in the DFT code, Ir's d orbitals hold 7.99 electrons, and dxy + dx²−y² − (dxz + dyz)/2 − dz² is +0.03, with z along the axis of Vzz. These counts move charge from anions to cations, so they compare only between sites with like neighbours, and to about 0.03 electron. A positive imbalance makes Vzz more positive, but uneven p orbitals, which aren't counted, often outweigh it.", "The gradient at Ir is less sure than the known error says.", "At Zr and Mn, a coarser mesh of k-points may change the gradient by up to a quarter, or by 0.04 × 10²¹ V/m² where it is small.", "Where the asymmetry is near 1, Vzz's sign and axis say little."]}, "run_times": {"this_property": ["r²SCAN single point with electric field gradients (4 atoms, 13,872 k-points, spin-polarised): 46 s on 16 vCPUs (Intel Xeon).", "r²SCAN single point with electric field gradients on a coarser k-mesh as a check (4 atoms, 5,408 k-points, spin-polarised): 96 s on 4 vCPUs (Intel Xeon).", "r²SCAN single point (4 atoms, 2,744 k-points, spin-polarised): 2.4 min on 4 vCPUs (Intel Xeon).", "Together these used 28 vCPU-minutes."]}}